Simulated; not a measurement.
{"formula": "SrAg3Cd2", "space_group": "P6/mmm", "property": "relaxed structure and formation energy", "method": {"name": "r²SCAN", "program": "dft", "known_error": "On alloys and other crystals with few anions or none in our tests, it missed measured formation enthalpies by 0.05 eV per atom and volumes by 1.5% on average. Its competing phases and elements may have used any of our builds. Put on one zero, their energies agreed within 0.13 meV per atom in nine of ten, but about one magnetic run in fifty ended in another state."}, "notes": ["A learned potential took the relaxation's first steps, and DFT finished it. No distortion of lower symmetry was looked for, except any that an order of spins or orbitals brings, so the crystal may be unstable against one.", "The hull is built from a list of measured and predicted phases of these elements, in the same method. Most of those were relaxed by a learned potential and then loosely by DFT, which in a few left the potential's cell as it was.", "In our tests the cohesive energies of 22 transition metals missed by 0.4 eV per atom on average, and a compound carries its elements' errors in proportion.", "The states at the Fermi level are averaged over about 0.1 eV.", "The formation energy is relative to fcc Sr (ferromagnetic in r²SCAN, unlike the real metal; the moments lower that metal by about 8 meV per Sr atom), fcc Ag and hcp Cd.", "Our list of phases has no other structure of this formula, so none was compared."], "values": {"formation_energy_eV_per_atom": -0.226, "energy_above_hull_meV_per_atom": 2, "cohesive_energy_eV_per_atom": 2.32, "band_gap_eV": 0.0, "states_at_fermi_level_per_eV_per_atom": 0.33, "unenhanced_sommerfeld_coefficient_mJ_per_K2_per_mol_of_atoms": 0.79, "density_g_per_cm3": 7.71, "volume_Å3_per_atom": 22.85, "magnetic_order": "none", "dimensions_of_bonding": 3, "is_polar": false, "nearest_neighbours_Å": {"Ag–Cd": 2.86, "Sr–Cd": 3.38}, "neighbours": {"Sr": "6 Cd at 3.38 Å and 12 Ag at 3.73 Å", "Ag": "4 Cd at 2.86 Å, 4 Ag at 2.93 Å and 4 Sr at 3.73 Å [icosahedron]", "Cd": "6 Ag at 2.86 Å, 3 Sr at 3.38 Å and 3 Cd at 3.38 Å"}, "lowest_mixture_of_other_formulas": [{"formula": "SrAg4Cd2", "space_group": "I4/mmm", "share_of_atoms": 0.778, "formation_energy_eV_per_atom": -0.204, "structure_is_from": "Alexandria"}, {"formula": "SrAgCd2", "space_group": "Cmcm", "share_of_atoms": 0.222, "formation_energy_eV_per_atom": -0.315, "structure_is_from": "OQMD"}], "energy_above_that_mixture_meV_per_atom": 2}, "structure": {"cell": {"a": 5.852, "c": 4.621}, "sites": [["Sr", "1a", 0, 0, 0], ["Ag", "3g", 0.5, 0, 0.5], ["Cd", "2c", "1/3", "2/3", 0]], "relaxed_in": "r²SCAN", "before_relaxation": {"source": "a calculated one from the Alexandria database", "space_group": "P6/mmm", "cell": {"a": 5.928, "c": 4.663}, "sites": [["Sr", "1a", 0, 0, 0], ["Ag", "3g", 0.5, 0, 0.5], ["Cd", "2c", "1/3", "2/3", 0]]}}, "notes_on_the_results": {"notes": ["The relaxed crystal is itself among the listed phases, one from Alexandria.", "No lower state came from starting with parallel spins."]}, "run_times": {"relaxation_and_ground_state": ["The learned potential PET-MAD, first guess at the structure, which DFT may not use (6 atoms): 13 s on 4 vCPUs (AMD EPYC).", "r²SCAN single point, 5 runs (6 atoms): from 8 s (80 k-points, spin-polarised) to 15 s (288 k-points, spin-polarised, light settings) on 4 vCPUs (Intel Xeon), summing to 58 s.", "r²SCAN relaxation (6 atoms, 392 k-points, 4 steps): 13 s on 4 vCPUs (Intel Xeon).", "r²SCAN single point with band energies (6 atoms, 441 k-points, bands at 148 k-points): 17 s on 4 vCPUs (Intel Xeon).", "Together these used 6.7 vCPU-minutes."]}}